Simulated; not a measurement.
{"material": "amorphous Si₄₀C₃₅N₂₅ at 2.346 g/cm³", "family": "covalent amorphous films", "design": {"base": "Si", "second": "N", "second_percent": 25, "third": "C", "third_percent": 35, "fourth": null, "fourth_percent": 0, "packing": 82}, "nominal_atomic_percent": {"C": 35.0, "N": 25.0, "Si": 40.0}, "method": "One cell of this glass, which learned potentials quenched from the melt and DFT then relaxed. One cell's values scatter about the glass's. Springs hindered gas molecules from forming while it was hot, and where there is Si they also hinder any O from bonding to C or H. The density is an input. So fast a quench leaves far more dangling bonds than a real film has, and the composition may really crystallise or unmix. VASP then calculated the cells in r²SCAN+rVV10 at one k-point, without spin. A cell counts as relaxed if no force is over 0.15 eV/Å. A learned potential proposes how the ions follow a strain or a field, and directions in which it slides are pinned. That can leave one cell's modulus a fifth too high. The moduli are Voigt's averages, an upper bound. Neighbours are counted within 0.4 Å of the sum of their covalent radii but not across four-membered rings, and their means are over the atoms other than hydrogen. The mean bond length averages each kind of bond's median, and leaves out bonds to hydrogen. The formation energy is from the elements' crystals and molecules, whose runs had their own cutoff and k-meshes, with no correction. The electrons' responses are plain r²SCAN's. The spectrum is of independent electrons on a finer mesh, with the empty bands raised by HSE06's shift. The index is at 633 nm, from ε∞ in a finite field, with that spectrum's dispersion. A defect's absorption can pull a cell's index below √ε∞.", "check_against_measurements": {"summary": "Against measurements on deposited films, at their measured densities, this method's mean error, and its root-mean-square error in a change, were: Young's modulus 15% high and 31% (9 cases, and 4 with no value); index 31% high and 76% (10 cases, and 7 with no value); dielectric constant κ 4% low and 23% (13 cases, and 1 with no value). Over amorphous materials of all sorts, they were 1% high and 2% for 50 bond lengths, and 1% high and 13% for 53 coordination numbers. The index did no better than predicting no change. No formation energy or thermal conductivity was compared.", "properties": {"Young's modulus": {"bar": "missed, with an error in a change of 31%, against a bar of 22% and 143% for predicting no change", "least_change_taken_as_resolved": "37%"}, "dielectric constant κ": {"bar": "missed, with an error in a change of 23%, against a bar of 15% and 40% for predicting no change", "least_change_taken_as_resolved": "27%"}, "mean bond length": {"bar": "missed, with an error in a change of 2.7% among films, against a bar of 2% and 22% for predicting no change", "least_change_taken_as_resolved": "4%"}, "mean coordination number": {"bar": "missed, with an error in a change of 13% (15% among films), against a bar of 10% and 69% for predicting no change", "least_change_taken_as_resolved": "17%"}}, "failed": {"refractive index": "an error in a change of 76%, against a bar of 3.5% and 18% for predicting no change"}}, "atoms_in_the_cell": {"C": 34, "N": 24, "Si": 39}, "density_g_per_cm3": 2.346, "youngs_modulus_gpa": 169.614, "mean_coordination": 3.423, "mean_bond_length_angstrom": 1.81, "formation_energy_ev_per_atom": -0.067, "pressure_gpa": -5.721, "bulk_modulus_gpa": 101.895, "shear_modulus_gpa": 69.368, "hse06_gap_between_levels_at_gamma_ev": 1.118, "failures": ["It gave no response to a field. Its Born charges missed their sum rule by over 0.1 e an atom, as a stalled run's can, and it is left out."], "structure_from_the_learned_potential": {"cubic_cell_side_angstrom": 10.92, "positions_angstrom": {"C": [[5.902, 4.82, 4.722], [9.623, 6.364, 3.648], [8.449, 5.433, 3.372], [9.771, 4.179, 5.914], [10.138, 3.003, 6.638], [6.243, 9.877, 2.485], [5.424, 4.181, 5.648], [6.311, 9.968, 0.937], [3.847, 0.5, 0.539], [2.917, 8.146, 1.041], [2.491, 1.78, 7.295], [10.843, 0.132, 7.884], [0.008, 2.61, 0.303], [2.459, 6.48, 7.195], [8.827, 8.618, 1.554], [6.11, 7.694, 7.841], [10.013, 7.855, 1.013], [5.317, 6.665, 8.317], [2.922, 0.528, 1.354], [9.378, 3.019, 8.0], [10.899, 2.034, 5.976], [8.433, 9.945, 7.164], [7.61, 6.14, 10.664], [9.644, 10.246, 8.178], [7.097, 10.56, 7.697], [8.95, 8.129, 9.153], [9.763, 9.207, 9.254], [1.887, 6.43, 6.11], [8.881, 4.288, 8.533], [4.348, 7.795, 1.219], [9.883, 0.728, 8.796], [6.457, 6.789, 10.901], [3.403, 2.589, 7.256], [8.918, 1.826, 8.528]], "N": [[6.992, 0.479, 4.868], [6.362, 7.362, 3.225], [1.269, 1.359, 3.169], [1.368, 6.887, 3.111], [4.209, 0.642, 4.019], [10.914, 8.316, 5.163], [9.828, 2.883, 3.215], [10.824, 4.985, 1.352], [5.101, 9.633, 9.585], [4.719, 10.259, 6.424], [6.264, 1.935, 2.215], [10.058, 0.05, 4.451], [0.268, 10.688, 0.519], [8.664, 0.741, 0.658], [5.714, 4.893, 2.006], [8.172, 3.421, 0.564], [3.622, 3.085, 2.718], [8.253, 8.889, 4.515], [8.75, 6.929, 6.46], [1.12, 9.621, 2.926], [6.093, 1.953, 7.317], [1.842, 10.5, 5.523], [3.614, 8.79, 3.857], [6.375, 1.445, 10.19]], "Si": [[7.684, 4.396, 10.051], [10.776, 6.522, 2.188], [0.503, 9.841, 4.533], [1.205, 0.093, 1.928], [10.236, 1.051, 10.717], [10.753, 1.682, 4.125], [9.32, 4.183, 4.208], [9.842, 3.495, 1.462], [5.06, 3.327, 7.204], [0.807, 4.188, 10.877], [3.03, 1.597, 3.069], [1.143, 0.739, 6.695], [8.512, 10.443, 5.214], [7.359, 1.921, 0.712], [9.398, 5.468, 7.103], [9.325, 7.639, 4.966], [3.378, 6.708, 8.79], [7.119, 1.315, 8.584], [0.026, 9.089, 10.776], [5.541, 9.472, 7.889], [5.185, 3.321, 2.393], [5.948, 0.553, 3.408], [4.956, 5.988, 0.821], [6.666, 5.678, 3.302], [5.472, 4.779, 8.97], [8.129, 10.051, 0.79], [7.992, 8.048, 7.556], [5.396, 0.081, 10.633], [3.394, 4.905, 10.334], [2.258, 8.353, 2.745], [9.262, 6.875, 10.445], [0.769, 6.799, 4.725], [7.593, 8.586, 2.961], [5.025, 8.419, 2.868], [3.565, 10.218, 5.041], [5.636, 8.483, 10.908], [10.538, 5.367, 9.145], [2.134, 8.095, 10.382], [6.099, 0.482, 6.372]]}}, "structure_relaxed_by_dft": {"cubic_cell_side_angstrom": 10.92, "positions_angstrom": {"C": [[5.98, 4.297, 4.37], [9.667, 6.407, 3.696], [8.533, 5.388, 3.362], [9.773, 4.15, 5.935], [10.121, 2.989, 6.689], [6.248, 9.847, 2.528], [5.549, 3.996, 5.498], [6.293, 9.999, 0.969], [3.777, 0.545, 0.492], [2.948, 8.162, 1.016], [2.564, 1.813, 7.262], [10.839, 0.194, 7.863], [10.888, 2.63, 0.326], [2.408, 6.486, 7.128], [8.817, 8.626, 1.609], [6.083, 7.722, 7.828], [10.001, 7.871, 1.004], [5.286, 6.695, 8.295], [2.892, 0.566, 1.352], [9.371, 3.014, 8.014], [10.896, 2.012, 6.004], [8.442, 9.961, 7.163], [7.611, 6.148, 10.629], [9.644, 10.257, 8.172], [7.091, 10.582, 7.722], [8.944, 8.16, 9.158], [9.789, 9.218, 9.232], [1.79, 6.373, 6.065], [8.854, 4.298, 8.547], [4.374, 7.779, 1.215], [9.854, 0.732, 8.786], [6.453, 6.816, 10.778], [3.442, 2.663, 7.165], [8.912, 1.836, 8.571]], "N": [[6.996, 0.491, 4.885], [6.375, 7.294, 3.276], [1.271, 1.381, 3.205], [1.373, 6.904, 3.07], [4.204, 0.629, 4.018], [10.911, 8.312, 5.141], [9.756, 2.792, 3.222], [10.801, 4.987, 1.371], [5.103, 9.655, 9.615], [4.732, 10.263, 6.426], [6.251, 1.933, 2.248], [10.054, 0.029, 4.47], [0.238, 10.692, 0.543], [8.64, 0.764, 0.66], [5.702, 4.933, 1.904], [8.137, 3.43, 0.584], [3.645, 3.122, 2.782], [8.211, 8.885, 4.566], [8.754, 6.923, 6.488], [1.152, 9.645, 2.941], [6.087, 1.962, 7.345], [1.851, 10.509, 5.533], [3.622, 8.771, 3.863], [6.345, 1.466, 10.217]], "Si": [[7.681, 4.383, 10.06], [10.775, 6.55, 2.162], [0.508, 9.833, 4.545], [1.187, 0.121, 1.95], [10.215, 1.069, 10.759], [10.727, 1.645, 4.142], [9.295, 4.088, 4.219], [9.781, 3.518, 1.488], [5.123, 3.37, 7.173], [0.761, 4.203, 10.89], [3.037, 1.645, 3.112], [1.203, 0.766, 6.703], [8.501, 10.44, 5.231], [7.311, 1.932, 0.751], [9.413, 5.471, 7.141], [9.306, 7.658, 5.005], [3.325, 6.732, 8.724], [7.113, 1.327, 8.626], [0.048, 9.084, 10.768], [5.53, 9.501, 7.906], [5.251, 3.417, 2.62], [5.954, 0.555, 3.416], [4.92, 5.969, 0.71], [6.746, 5.623, 3.166], [5.469, 4.826, 8.97], [8.116, 10.098, 0.96], [7.997, 8.074, 7.566], [5.371, 0.111, 10.67], [3.34, 4.9, 10.248], [2.266, 8.358, 2.72], [9.266, 6.903, 10.434], [0.705, 6.79, 4.642], [7.61, 8.547, 2.993], [5.041, 8.366, 2.89], [3.572, 10.208, 5.037], [5.663, 8.518, 0.012], [10.533, 5.374, 9.152], [2.181, 8.169, 10.334], [6.108, 0.5, 6.383]]}}, "run_times": ["melt and quenches on learned NEPs in LAMMPS, and an anneal on PET-MAD-S 1.6, 6 runs (97 to 103 atoms): 5,071 to 5,693 s each on 4 vCPUs (AMD EPYC).", "r²SCAN+rVV10 relaxation in VASP, 6 runs (97 to 103 atoms): 630 to 1,581 s each on 16 vCPUs (AMD EPYC).", "r²SCAN response to a field in VASP, 3 runs (97 to 103 atoms): 2,438 to 4,486 s each on 16 vCPUs (AMD EPYC).", "r²SCAN response to a field in VASP (again, by damped steps, as the Born charges had missed their sum rule), with no result: 7,417 s on 16 vCPUs (Intel Xeon).", "r²SCAN+rVV10 elastic constants in VASP, 6 runs (97 to 103 atoms): 943 to 1,390 s each on 16 vCPUs (AMD EPYC).", "HSE06 levels in VASP, 4 runs (97 to 103 atoms): 93 to 920 s each on 16 vCPUs (AMD EPYC).", "r²SCAN optical spectrum in VASP, 4 runs (97 to 103 atoms): 449 to 536 s each on 16 vCPUs (AMD EPYC, Intel Xeon).", "r²SCAN response to a field in VASP, with no result: 72 s on 16 vCPUs (AMD EPYC).", "r²SCAN response to a field in VASP (again, by damped steps, as the Born charges had missed their sum rule) (97 atoms): 8,707 s on 16 vCPUs (AMD EPYC).", "r²SCAN+rVV10 force constants in VASP, with no result: 387 s on 16 vCPUs (AMD EPYC).", "r²SCAN+rVV10 force constants in VASP (103 atoms): 1,089 s on 16 vCPUs (AMD EPYC)."]}